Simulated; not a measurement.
{"formula": "Sr2Ni12P7", "space_group": "P-6", "property": "plasma frequency and Fermi velocity", "method": {"name": "r²SCAN", "program": "The DFT code and BoltzTraP2 26.3.1", "known_error": "In our tests on 28 metals, its plasma frequencies missed the measured ones by 13% in the median and were mostly too high, most of all in the magnets Fe and FeSn, at 1.7 and 2.6 times the measured."}, "notes": ["BoltzTraP2 interpolated the bands from 234 irreducible k-points. The sums over the Fermi surface are at 300 K, without spin–orbit coupling. The plasma frequency is Drude's, unscreened. All electrons are taken to have one mean free path λ, which isn't calculated. Correlations that make electrons heavier are left out."], "structure": {"cell": {"a": 9.113, "c": 3.717}, "sites": [["Sr", "1a", 0, 0, 0], ["Sr", "1d", "1/3", "2/3", 0.5], ["Ni", "3j", 0.0962, 0.3909, 0], ["Ni", "3j", 0.3962, 0.2111, 0], ["Ni", "3k", 0.0437, 0.7574, 0.5], ["Ni", "3k", 0.5529, 0.1272, 0.5], ["P", "1e", "2/3", "1/3", 0], ["P", "3j", 0.0688, 0.6314, 0], ["P", "3k", 0.2724, 0.0367, 0.5]], "relaxed_in": "r²SCAN", "starting_structure": "a calculated one from the Alexandria database"}, "values": {"plasma_frequency_eV": 2.48, "rms_fermi_velocity_1e5_m_per_s": 2.04, "resistivity_times_mean_free_path_1e-16_ohm_m2": 18.6, "lowest_plasma_frequency_eV": 1.62, "highest_plasma_frequency_eV": 3.64, "resistivity_times_mean_free_path_along_best_axis_1e-16_ohm_m2": 9.57, "resistivity_times_mean_free_path_along_worst_axis_1e-16_ohm_m2": 35.1}, "ground_state": {"method": "r²SCAN", "program": "dft", "energy_above_hull_meV_per_atom": 94, "magnetic_order": "none"}, "notes_on_the_results": {"notes": ["The plasma frequency is 1.62 eV in the ab plane and 3.64 along c, with a root mean square of 2.48. On their own k-mesh, these sums have 0.72 states per eV and atom at the Fermi level.", "The resistivity times λ is 35.1 × 10⁻¹⁶ Ω m² in the ab plane and 9.57 along c, with a harmonic mean of 18.6."]}, "run_times": {"this_property": ["r²SCAN single point with band energies, 5 runs (21 atoms, 275 k-points): from 23 s (bands at 35 k-points) to 2.0 min (bands at 320 k-points) on 16 vCPUs (Intel Xeon), summing to 6.1 min.", "BoltzTraP2, band interpolation and Boltzmann transport, 3 runs (21 atoms, 10 bands): from 3 s (234 irreducible k-points) to 4 s (120 irreducible k-points) on 4 vCPUs (AMD EPYC), summing to 11 s.", "Together these used 98 vCPU-minutes."]}}